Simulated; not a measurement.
{"formula": "YMn2GeSi", "space_group": "I4mm", "property": "magnetic moments under pressure", "method": {"name": "r²SCAN, from cells of slightly less and more volume with the shape and atoms relaxed, at 0 K", "program": "dft", "known_error": "In our tests of r²SCAN on three strongly magnetic metals, the net moment's fall with pressure was within 12% of the measured one in two of them, but three times too small in YFe₂, and in 29 crystals whose d ln m/d ln V was 1 or more, another meta-GGA found no magnetic order in half, and typically differed by a factor of two in the rest."}, "notes": ["r²SCAN can give V, Cr or Mn moments that are too large, or that the real metal lacks, and may then make it far too soft. In one test, on ten metals in which a third or more of the atoms were of those elements and had at least 1 μB, three bulk moduli were 24 to 43% below the measured ones, and the rest within 18%.", "The remaining notes are on the crystal's structure and ground state.", "r²SCAN can give a metal moments that are too large, or that the real one lacks, and can choose the wrong order.", "r²SCAN's large moments on Mn made several metals' volumes over 5% too large in our tests."], "values": {"log_moment_slope_with_log_volume": 0.82, "hydrostatic_bulk_modulus_GPa": 90.2}, "structure": {"cell": {"a": 4.053, "c": 10.594}, "sites": [["Y", "2a", 0, 0, 0], ["Mn", "4b", 0, 0.5, 0.245], ["Ge", "2a", 0, 0, 0.3844], ["Si", "2a", 0, 0, 0.6152]], "relaxed_in": "r²SCAN", "starting_structure": "a calculated one from the Materials Project"}, "ground_state": {"method": "r²SCAN", "program": "dft", "energy_above_hull_meV_per_atom": 4, "magnetic_order": "antiferromagnetic"}, "notes_on_the_results": {"notes": ["With 2% less and more volume (steps of 0.02 in ln V), and the shape and atoms relaxed, in the same magnetic order, the pressure changes by +1.88 and −1.73 GPa, which is a bulk modulus of 90.2 GPa. Each 1% of volume changes a by 0.33% and c by 0.33%.", "The integral of the spin density's size, which is 1.58 μB per atom, changes by −1.67% when squeezed and by +1.60% when stretched, so d ln m/d ln V is 0.82."]}, "run_times": {"this_property": ["r²SCAN relaxation in a fixed cell, 5 runs (5 atoms, 972 k-points, spin-polarised): from 13 s to 16 s (both of those: 2 steps) on 16 vCPUs (AMD EPYC), summing to 72 s."]}}